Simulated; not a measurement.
{"material": "A free film of tetragonal (P4₂/nmc) ZrO2 with (101) faces, 6 layers of cations thick, at its crystal's own lattice, bare, doped with 1 × (1 Ce for Zr) in the cell", "series": ["A free film of tetragonal (P4₂/nmc) ZrO2 with (101) faces, 6 layers of cations thick, at its crystal's own lattice, bare, doped with 1 × (a dopant's neutral group) in the cell. What changes is the dopant.", "A free film of a compound in the phase tetragonal (P4₂/nmc) with (101) faces, 6 layers of cations thick, at its crystal's own lattice, bare, doped with 1 × (1 Ce for the host's cation) in the cell. What changes is the compound.", "A free film of ZrO2, 6 layers of cations thick, with 4 in each, at its crystal's own lattice, doped with 1 × (1 Ce for Zr) in the cell. What changes is the phase and its face."], "method": "Plane-wave PAW DFT in VASP 6.6.1, with static nuclei and a 600 eV cutoff, on a neutral periodic film of Zr23CeO48 with 14 Å of vacuum and a dipole correction. It was cut from the crystal's r²SCAN+rVV10 structure (indexed on a cell of 3.595, 3.595 and 5.204 Å at 90.0°, 90.0° and 90.0°), with a face of 7.189 × 7.275 Å at 60.4°. Energies are on a 1×2 k-mesh that is shifted off Γ. Levels are on a 2×2 one with Γ, which can miss a band's edge, and so are HSE06's energies, as differences from r²SCAN+rVV10's. One-shot HSE06 is HSE06's energy and levels on r²SCAN+rVV10's orbitals, without self-consistency. There is no vibrational energy, substrate or electrode. The cell has 24 cation sites, 4 in each layer, so the dopants aren't dilute. At each depth the learned potential PET-MAD, with an electrostatic term of ours, searched their sites and surroundings, from the undoped film's r²SCAN+rVV10 structure. The dopants stay in the named layers of cations, or for an anion beside them, and anything that only balances their charge may lie about a layer further. The middle is only 2 layers under a face's, so it isn't the bulk. It is both central layers, which dopants may share, so the sign of the vacuum's step there can depend on which the search took. r²SCAN+rVV10 relaxed the lowest few, with every atom free and steps from PET-MAD, and the other functionals' values are single points on the lowest that keeps the phase, or failing that the lowest. For the solution energy the undoped film takes up 1 cation of fluorite CeO2 and gives off 1 cation of monoclinic ZrO2. By our own mark, a doped film keeps its phase if the bonds of the half of its cations that lie furthest from the dopants are, as vectors, within 0.16 Å of the undoped film's on average.", "known_errors": ["r²SCAN+rVV10's segregation energies, against 4 estimated from annealed surfaces (Y in ZrO2 and Al2O3, Ca in MgO and Mg in Al2O3): 143% off on average (our mark is 50%), and 3 are too large in size; 4 of 4 have the right sign. This missed our marks. Their trends across dopants, and the solution energies, are unchecked.", "The crystals' ionisation energies in HSE06, one-shot or self-consistent, against 9 from photoemission on oxides and GaN: 7% off on average (our mark is 10%), and 3 are too large in size; the changes between them are 71% off (mark 50%), and 24 of 27 go the right way. This missed our marks.", "A search with twice the effort, from another seed, found a lower form, by over 0.05 eV a cell, in 3 of 35 of the dopants' depths that keep their phase. The largest gain was 1.05 eV a cell, or 70% of their mean solution energy.", "In PBEsol, Quantum ESPRESSO's energies for each area differ from VASP's by 1.1% on average, in 82 of our bare films.", "On average over the 319 of our bare ZrO2 films that had both, one-shot HSE06 differs from self-consistent HSE06 by 0.2% in the energy for each area, +0.05 eV (+0.6%) in the ionisation energy and +0.12 eV (+2.4%) in the gap.", "A dopant's own empty level may be further off. One-shot gaps are wider than self-consistent ones by 10% in TiO2, 32% in CeO2, and within 5% of them in our other compounds that had both.", "A doped film often has several nearly tied forms, and which is lowest can change the vacuum's step by 1 eV, or as much as its whole size."], "thickness_at_the_crystal's_density_nm": 1.77, "segregation_energy_eV_per_Ce": {"about": "The film's energy with the dopants there, over that with them in its middle.", "in the top layer": {"r²SCAN+rVV10": -1.003, "r²SCAN": -1.005, "PBEsol": -0.941, "LDA": -0.972, "one-shot HSE06": -0.93, "methods_agree_on_the_sign": "yes"}, "in the second layer": {"r²SCAN+rVV10": -0.024, "r²SCAN": -0.038, "PBEsol": -0.047, "LDA": -0.027, "one-shot HSE06": -0.048, "methods_agree_on_the_sign": "too close to tell"}}, "about_the_edges": "Against the vacuum beside each face. The film's own edges are its last filled and first empty levels, wherever in the film they lie.", "the_undoped_film's_own_edges_eV": {"r²SCAN+rVV10": {"top": {"ionisation_energy": 7.14, "electron_affinity": 2.93}, "bottom": {"ionisation_energy": 7.14, "electron_affinity": 2.93}, "gap": 4.21}, "one-shot HSE06": {"top": {"ionisation_energy": 7.88, "electron_affinity": 2.45}, "bottom": {"ionisation_energy": 7.88, "electron_affinity": 2.45}, "gap": 5.44}}, "about_the_sites": "Coordinations are Hoppe's effective ones, with their weighted bond lengths, and charges are Bader's.", "with_the_dopants": {"in the top layer": {"search": "PET-MAD relaxed 181 starts, of which 1 left the phase, and r²SCAN+rVV10 relaxed 3. Of PET-MAD's starts, 7 came from the forms that like dopants or hosts take. The others ended +0.00 and +0.23 eV from this one.", "r²SCAN+rVV10_change_in_the_bonds_far_from_them_A": 0.02, "that_change_in_each_layer_from_the_top_A": [0.17, 0.03, 0.01, 0.01, 0.01, 0.04], "solution_energy_eV_per_Ce": {"r²SCAN+rVV10": -0.639, "r²SCAN": -0.651, "PBEsol": -0.656, "LDA": -0.686, "one-shot HSE06": -0.656, "methods_agree_on_the_sign": "yes"}, "change_from_the_undoped_film_in_the_top's_vacuum_over_the_bottom's_eV": {"r²SCAN+rVV10": -0.35, "r²SCAN": -0.35, "PBEsol": -0.33, "LDA": -0.33}, "the_film's_own_edges_eV": {"r²SCAN+rVV10": {"top": {"ionisation_energy": 6.79, "electron_affinity": 4.76}, "bottom": {"ionisation_energy": 7.14, "electron_affinity": 5.11}, "gap": 2.03}, "one-shot HSE06": {"top": {"ionisation_energy": 7.53, "electron_affinity": 2.88}, "bottom": {"ionisation_energy": 7.88, "electron_affinity": 3.23}, "gap": 4.66}}, "r²SCAN+rVV10_sites": [{"what": "Ce", "depth_under_the_top_layer_A": -0.17, "coordination": 6.5, "bond_A": 2.312, "bader_charge_e": 2.39}]}, "in the second layer": {"search": "PET-MAD relaxed 182 starts, of which 0 left the phase, and r²SCAN+rVV10 relaxed 3. Of PET-MAD's starts, 8 came from the forms that like dopants or hosts take. The others ended +0.09 and +0.10 eV from this one.", "r²SCAN+rVV10_change_in_the_bonds_far_from_them_A": 0.02, "that_change_in_each_layer_from_the_top_A": [0.22, 0.14, 0.06, 0.02, 0.01, 0.02], "solution_energy_eV_per_Ce": {"r²SCAN+rVV10": 0.34, "r²SCAN": 0.316, "PBEsol": 0.238, "LDA": 0.26, "one-shot HSE06": 0.226, "methods_agree_on_the_sign": "yes"}, "change_from_the_undoped_film_in_the_top's_vacuum_over_the_bottom's_eV": {"r²SCAN+rVV10": 0.01, "r²SCAN": 0.01, "PBEsol": 0.01, "LDA": 0.0}, "the_film's_own_edges_eV": {"r²SCAN+rVV10": {"top": {"ionisation_energy": 7.15, "electron_affinity": 5.03}, "bottom": {"ionisation_energy": 7.14, "electron_affinity": 5.02}, "gap": 2.12}, "one-shot HSE06": {"top": {"ionisation_energy": 7.89, "electron_affinity": 3.24}, "bottom": {"ionisation_energy": 7.88, "electron_affinity": 3.23}, "gap": 4.66}}, "r²SCAN+rVV10_sites": [{"what": "Ce", "depth_under_the_top_layer_A": 2.95, "coordination": 7.8, "bond_A": 2.308, "bader_charge_e": 2.4}]}, "in the middle": {"search": "PET-MAD relaxed 182 starts, of which 20 left the phase, and r²SCAN+rVV10 relaxed 3. Of PET-MAD's starts, 8 came from the forms that like dopants or hosts take. The others ended +0.01 and +0.01 eV from this one.", "r²SCAN+rVV10_change_in_the_bonds_far_from_them_A": 0.05, "that_change_in_each_layer_from_the_top_A": [0.02, 0.03, 0.05, 0.11, 0.09, 0.1], "solution_energy_eV_per_Ce": {"r²SCAN+rVV10": 0.364, "r²SCAN": 0.354, "PBEsol": 0.285, "LDA": 0.287, "one-shot HSE06": 0.275, "methods_agree_on_the_sign": "yes"}, "change_from_the_undoped_film_in_the_top's_vacuum_over_the_bottom's_eV": {"r²SCAN+rVV10": 0.01, "r²SCAN": 0.01, "PBEsol": 0.01, "LDA": 0.01}, "the_film's_own_edges_eV": {"r²SCAN+rVV10": {"top": {"ionisation_energy": 7.15, "electron_affinity": 5.0}, "bottom": {"ionisation_energy": 7.13, "electron_affinity": 4.99}, "gap": 2.14}, "one-shot HSE06": {"top": {"ionisation_energy": 7.89, "electron_affinity": 3.24}, "bottom": {"ionisation_energy": 7.88, "electron_affinity": 3.23}, "gap": 4.65}}, "r²SCAN+rVV10_sites": [{"what": "Ce", "depth_under_the_top_layer_A": 8.86, "coordination": 7.7, "bond_A": 2.303, "bader_charge_e": 2.4}]}}, "r²SCAN+rVV10_structure_with_the_dopants_in_the_top_layer": {"cell_A": [[7.189, 0.0, 0.0], [3.595, 6.325, 0.0], [0.0, 0.0, 30.5]], "fractional_positions": {"O": "0.0849 0.2968 0.7699; 0.6149 0.2968 0.7698; 0.1352 0.7262 0.7666; 0.6314 0.7336 0.7649; 0.7805 0.9540 0.7212; 0.2618 0.9541 0.7212; 0.2913 0.4138 0.7125; 0.7926 0.4118 0.7102; 0.4340 0.6288 0.6729; 0.9336 0.6289 0.6728; 0.9617 0.0729 0.6649; 0.4637 0.0689 0.6644; 0.1012 0.2950 0.6244; 0.6002 0.2950 0.6244; 0.1326 0.7316 0.6160; 0.6315 0.7333 0.6155; 0.7699 0.9582 0.5769; 0.2683 0.9582 0.5768; 0.8016 0.3933 0.5670; 0.3013 0.3938 0.5670; 0.4373 0.6220 0.5282; 0.9372 0.6220 0.5282; 0.4705 0.0555 0.5188; 0.9707 0.0550 0.5187; 0.1068 0.2834 0.4799; 0.6063 0.2834 0.4799; 0.6396 0.7170 0.4705; 0.1397 0.7169 0.4704; 0.7753 0.9453 0.4316; 0.2754 0.9453 0.4316; 0.8080 0.3807 0.4219; 0.3079 0.3808 0.4219; 0.4455 0.6061 0.3829; 0.9455 0.6061 0.3829; 0.4755 0.0445 0.3741; 0.9755 0.0446 0.3740; 0.1123 0.2701 0.3337; 0.6122 0.2701 0.3337; 0.6439 0.7103 0.3254; 0.1439 0.7104 0.3254; 0.7833 0.9326 0.2877; 0.2833 0.9326 0.2876; 0.8120 0.3699 0.2794; 0.3120 0.3699 0.2794; 0.9505 0.5950 0.2367; 0.4505 0.5950 0.2367; 0.4804 0.0421 0.2301; 0.9802 0.0422 0.2301", "Ce": "0.4458 0.1048 0.7477", "Zr": "0.4432 0.6012 0.7412; 0.9520 0.6012 0.7411; 0.9365 0.1235 0.7379; 0.7822 0.9293 0.6453; 0.2848 0.9291 0.6453; 0.2824 0.4314 0.6442; 0.7810 0.4342 0.6427; 0.6204 0.2549 0.5480; 0.1212 0.2549 0.5480; 0.1193 0.7580 0.5478; 0.6191 0.7584 0.5471; 0.4576 0.5806 0.4513; 0.9580 0.5806 0.4513; 0.9561 0.0838 0.4506; 0.4559 0.0843 0.4504; 0.7951 0.9054 0.3551; 0.2950 0.9054 0.3551; 0.7912 0.4119 0.3533; 0.2912 0.4121 0.3532; 0.1306 0.2293 0.2609; 0.6307 0.2292 0.2609; 0.6263 0.7447 0.2570; 0.1263 0.7447 0.2569"}}, "run_times": ["a crystal's r²SCAN+rVV10 relaxation in VASP, with steps from PET-MAD, 3 runs (12 atoms): 274 to 352 s each on 16 vCPUs (AMD EPYC).", "a search of the faces with the learned potential PET-MAD, 2 runs (72 atoms): 197 to 273 s each on 16 vCPUs (Intel Xeon).", "a film's r²SCAN+rVV10 relaxation in VASP, with steps from PET-MAD, 11 runs (72 atoms): 863 to 2,224 s each on 16 vCPUs (AMD EPYC, Intel Xeon).", "a search of the dopants' sites with the learned potential PET-MAD, 6 runs (72 atoms): 184 to 261 s each on 32 vCPUs (AMD EPYC, Intel Xeon).", "a search of the dopants' sites with the learned potential PET-MAD, 3 runs (72 atoms): 101 to 133 s each on 8 vCPUs (AMD EPYC, Intel Xeon).", "a film's single points in VASP, in r²SCAN+rVV10, r²SCAN, PBEsol and the LDA, with Bader's charges by critic2, 4 runs (72 atoms): 1,569 to 2,732 s each on 16 vCPUs (AMD EPYC).", "a film's one-shot HSE06 single point in VASP, after one in r²SCAN+rVV10, 4 runs (72 atoms): 1,350 to 2,010 s each on 32 vCPUs (AMD EPYC).", "a crystal's single points in VASP, in r²SCAN+rVV10, r²SCAN, PBEsol and the LDA, with Bader's charges by critic2 (12 atoms): 263 s on 8 vCPUs (AMD EPYC).", "a crystal's one-shot HSE06 single point in VASP, after one in r²SCAN+rVV10, 3 runs (12 atoms): 158 to 312 s each on 8 vCPUs (AMD EPYC).", "a crystal's single points in VASP, in r²SCAN+rVV10, r²SCAN, PBEsol and the LDA, with Bader's charges by critic2, 2 runs (12 atoms): 179 to 230 s each on 16 vCPUs (AMD EPYC)."]}